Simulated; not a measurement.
{"formula": "PrP3O9·3H2O", "space_group": "P-6", "property": "surface energy and band edges", "of": {"face": "(1 1 -2 0)", "terminations": ["2 H, with O at 0.59 Å, 2 O (out of PO2H2) at 1.58 Å, O at 1.73 Å, P at 2.04 Å, half a plane of O at 2.30 Å and P at 2.58 Å beneath it as cut", "half a plane of O, with PH2 (out of PO2H2) at 0.68 Å, OH2 at 1.03 Å, O at 1.31 Å, O at 1.49 Å, O at 1.94 Å and Pr at 2.43 Å beneath it as cut"]}, "method": {"name": "r²SCAN on a slab", "program": "our DFT code"}, "notes": ["The cut isn't flat, but goes round some atoms.", "The slab's two sides differ, so its energy and stress are their means, and any pair of numbers is in the order of the terminations.", "The slab is bare and stoichiometric. A learned potential (PET-OMat) chose its cut and starting positions, from which r²SCAN relaxed it, with its middle held.", "The remaining notes are on the crystal's structure and ground state.", "Pr is calculated as trivalent, with its 4f electrons held in the core, so their moment and levels are left out. Its PAW file is pslibrary's, regenerated with an added f projector that was set by agreement with VASP.", "Pr's filled 4f level can really lie above the anions' bands, and narrow the gap greatly.", "The gap in r²SCAN is usually too narrow, unless a real 4f level lies inside it."], "caution": "Some of these results are doubtful; see the notes after them.", "values": {"mean_surface_energy_J_per_m2": null, "ionisation_energy_eV": null, "electron_affinity_eV": null}, "structure": {"cell": {"a": 6.672, "c": 6.137}, "sites": [["Pr", "1a", 0, 0, 0], ["H", "6l", 0.0402, 0.4929, 0.1242], ["P", "3k", 0.386, 0.279, 0.5], ["O", "3j", 0.0325, 0.3999, 0], ["O", "3k", 0.476, 0.0974, 0.5], ["O", "6l", 0.2668, 0.2617, 0.2905]], "relaxed_in": "r²SCAN", "starting_structure": "a calculated one from the Materials Project", "slab": {"atoms": 88, "thickness_A": 13.3, "surface_cell": {"a": 6.14, "b": 11.56, "gamma": 90.0}}}, "ground_state": {"method": "r²SCAN", "program": "our DFT code", "energy_above_hull_meV_per_atom": 30, "magnetic_order_without_4f_moments": "none"}, "notes_on_the_results": {"notes": ["More than 3.5 Å below the face, neighbouring atoms move 0.7 Å against each other as the slab relaxes, so it may no longer be a piece of this crystal. So its figures are unreliable, and none is given as a value.", "The cut breaks 5.6 Pr–O (2.51 Å) bonds per nm², besides 5.6 H···O (2.05 Å) hydrogen bonds, for the two new faces together."], "on_the_method": {"known_error": "None applies, since it gives no value."}}, "run_times": {"this_property": ["The learned potential PET-OMat, first guess at the structure, which DFT may not use (22 atoms): 18 s on 4 vCPUs (AMD EPYC).", "The learned potential PET-OMat, screening and relaxations of candidate slabs, 4 runs (at most 128 atoms): from 3.5 min (1 face) to 14 min (12 faces) on 16 vCPUs, summing to 26 min.", "Our DFT code, r²SCAN single point, 11 runs: from 8 s (22 atoms, 66 k-points) to 7.9 min (132 atoms, 36 k-points, cell with vacuum) on 16 vCPUs (AMD EPYC), summing to 21 min.", "Our DFT code, r²SCAN single point, 3 runs (22 atoms): from 10 s (54 k-points) to 24 s (60 k-points) on 4 vCPUs (AMD EPYC), summing to 54 s.", "Our DFT code, r²SCAN relaxation in a fixed cell, 2 runs (cell with vacuum): 71 s (110 atoms, 4 k-points, 9 steps) and 2.9 min (88 atoms, 6 k-points, 24 steps) on 16 vCPUs (AMD EPYC).", "Our DFT code, r²SCAN single point with band energies, 2 runs (22 atoms, bands at 1 k-point): 6 s (3×3×3 k-mesh) and 12 s (36 k-points) on 4 vCPUs (AMD EPYC).", "Our DFT code, HSE06 single point with band energies (22 atoms, 3×3×3 k-mesh, bands at 2 k-points): 38 s on 16 vCPUs (AMD EPYC).", "Together these used 14 vCPU-hours.", "These runs were for 4 cuts of its faces together."]}}